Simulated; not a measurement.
{"formula": "CaAgZn", "space_group": "C2/m", "property": "Bader charges", "method": {"name": "r²SCAN, with Bader's analysis of the density", "program": "our DFT code", "known_error": "In our tests on over 100 crystals, our DFT code's and VASP's mean charges of an element differed by 0.01 e in the median, and by about 0.3 e at most, in perchlorates, where our DFT code's match a calculation with all the electrons."}, "notes": ["A Bader charge is not an oxidation state: in a salt it's usually smaller, and in an alloy it also counts how the atoms share the space.", "Our own script averages the atoms' charges, and gives any maximum of the density on a bond between two like atoms of a non-metal or metalloid to those atoms.", "Electrons between the atoms, as in an electride, count as an atom's unless the density has a maximum there."], "values": {"mean_charges_e": {"Ca": 1.38, "Ag": -0.92, "Zn": -0.46}, "mean_basin_volumes_Å3": {"Ca": 14.9, "Ag": 27.9, "Zn": 22.6}}, "structure": {"cell": {"a": 10.657, "b": 4.596, "c": 7.346, "beta": 133.28}, "sites": [["Ca", "4i", 0.0513, 0, 0.3045], ["Ag", "4i", 0.3283, 0, 0.2627], ["Zn", "4i", 0.3421, 0, 0.8983]], "relaxed_in": "r²SCAN", "starting_structure": "a calculated one from the Materials Project"}, "ground_state": {"method": "r²SCAN", "program": "our DFT code", "energy_above_hull_meV_per_atom": 3, "magnetic_order": "none"}, "run_times": {"this_property": ["Our DFT code, r²SCAN single point with Bader charges (6 atoms, 768 k-points): 27 s on 4 vCPUs (AMD EPYC)."]}}